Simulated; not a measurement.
{"formula": "CdSnF6", "space_group": "R-3", "property": "point defect", "of": {"defect": "F vacancy"}, "method": {"name": "DD-RSH-CAM supercell at one k-point, with the atoms held where r²SCAN left them after a search in PBEsol, and corrected for its size", "program": "VASP 6.6.1, with our DFT code for the band gap and the permittivities, and pydefect 0.10.1 for the correction", "known_error": "Seven anion vacancies' levels were 0.2 eV from measured ones on average."}, "notes": ["Charges from +1 to −1 were calculated, in a supercell of 48 atoms whose images lie 9.5 Å apart. There, at one mean-value k-point, away from Γ, VASP relaxed seven defect structures with PBEsol, and then, with r²SCAN, the best at each charge that the defect held. A relaxation stops, often at its first step in the second functional, once it is predicted to gain under 4 meV more in the first or 8 meV in the second, and that gain is counted. One that runs out of steps may have up to 50 meV left. The size correction (after Kumagai and Oba) uses a static permittivity of 5.4 to 6.0 by axis.", "VASP then ran DD-RSH-CAM on three of the defect's structures and on the perfect cell, with the atoms held. Those are the states that were stable in r²SCAN or might become so, and the hybrid hasn't tested any other charge. The valence-band top is the perfect cell's highest level, moved by r²SCAN's step from its k-point to the true top, and the gap of 10.3 eV is DD-RSH-CAM's by our DFT code. These values leave out spin–orbit coupling, which hardly changes the ground state's gap. DD-RSH-CAM's share of exact exchange falls from 100% at short range to 45% at long range, which is the inverse of the crystal's electronic permittivity, and is half way between at 0.3 Å.", "In our tests on seven alkali halides, DD-RSH-CAM's gap was within 0.45 eV of the measured one in five, and 0.8 and 1.3 eV too wide in the two fluorides. So this gap may be too wide, and levels may lie nearer one edge or both than is given.", "The remaining notes are on the crystal's structure and ground state.", "The gap of a halide in r²SCAN is typically 25 to 35% too narrow, by our tests."], "caution": "Some of these results are doubtful; see the notes after them.", "structure": {"cell": {"a": 5.287, "c": 14.849}, "sites": [["Cd", "3a", 0, 0, 0], ["Sn", "3b", 0, 0, 0.5], ["F", "18f", 0.0158, 0.3109, 0.5775]], "relaxed_in": "r²SCAN", "starting_structure": "a calculated one from the Materials Project"}, "values": {"host_band_gap_eV": 10.35, "stable_charges": [1, -1], "transition_levels": [{"charges": "+1/-1", "above_valence_band_eV": 7.87, "below_conduction_band_eV": 2.48}]}, "ground_state": {"method": "r²SCAN", "program": "our DFT code", "energy_above_hull_meV_per_atom": 0, "magnetic_order": "none"}, "notes_on_the_results": {"notes": ["As the Fermi level rises through the gap, the defect's charge goes from +1 to −1. (+1/−1) lies 7.87 eV above the valence-band top and 2.48 eV below the conduction-band bottom. It takes more than one electron at once (negative U), and there the charge 0 lies 0.20 eV higher.", "Counting from the valence-band top, the study from r²SCAN's energies, in HSE06's gap of 6.3 eV, has (+1/−1) at 4.82 eV. That puts (+1/−1) 1.44 eV below HSE06's conduction-band bottom.", "At a charge of +1, its nearest Sn (at first 1.97 Å away) moves about 0.4 Å outwards, and its nearest Cd (at first 2.23 Å away) moves about 0.35 Å outwards. At a charge of −1, its nearest Sn (at first 1.97 Å away) moves about 0.5 Å inwards, and its nearest Cd (at first 2.23 Å away) moves about 0.6 Å inwards.", "At a charge of 0, DD-RSH-CAM leaves a force of 1.1 eV/Å, net of any in the perfect cell, on an atom of a localised state that misses being stable by 0.20 eV, so that state might gain up to some tenths of an eV by relaxing."]}, "run_times": {"this_property": ["Our DFT code, r²SCAN DFPT permittivity and Born charges with their ground state (8 atoms, 98 k-points, further k-points of its own for the field's response): 8 s on 16 vCPUs (Intel Xeon).", "Our DFT code, RPA@r²SCAN dielectric matrix at one q-point with its ground state (8 atoms, 4 k-points, 1,076 empty bands, 150 eV screening cutoff): 7 s on 16 vCPUs (AMD EPYC).", "Our DFT code, DD-RSH-CAM single point (8 atoms, 50 k-points): 11 s on 16 vCPUs (AMD EPYC).", "Our DFT code, DD-RSH-CAM's screened stand-in single point with band energies (8 atoms, 50 k-points, bands at 1 k-point): 21 s on 16 vCPUs (AMD EPYC).", "Our DFT code, r²SCAN single point (8 atoms, 98 k-points): 4 s on 4 vCPUs (AMD EPYC 9R45).", "Our DFT code, HSE06 single point with band energies (8 atoms, 50 k-points, bands at 1 k-point): 19 s on 16 vCPUs (AMD EPYC).", "Our DFT code, r²SCAN single point with band energies (8 atoms, 196 k-points, bands at 4 k-points): 7 s on 4 vCPUs (Intel Xeon).", "Our DFT code, r²SCAN DFPT Γ-point phonons, permittivity and Born charges with their ground state (8 atoms, 98 k-points, further k-points of its own for the field's response): 18 s on 16 vCPUs (AMD EPYC).", "pydefect, finite-size charge corrections, 8 runs: 2 to 3 s each on 4 vCPUs (AMD EPYC), summing to 17 s.", "Its runs, timed or not, include those on the perfect crystal, and the semilocal search for the defect's structures."]}}